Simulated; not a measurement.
{"formula": "PdSbSe4", "space_group": "C2/m", "property": "orbital make-up of the electronic states", "method": {"name": "r²SCAN+rVV10, with Löwdin's projections of the states", "program": "our DFT code", "known_error": "In our tests on 61 crystals, our DFT code and VASP agreed within 0.05 eV on a centre and 1 point on a share nine times in ten, but another choice of orbitals often changes a share by 10 to 60% of itself, and typically moves a centre by 0.1 eV, or by 0.3 for an early metal's d and 0.7 for a metal's p."}, "notes": ["Our DFT code projects the states on free atoms' orbitals, made orthogonal by Löwdin's method, and our own script averages over energy, so counts and shares are approximate.", "A shell's centre is the mean energy of the middle 80% of its filled states, over all its element's atoms, and its marks are the means around their 10% and 90% points. Its count includes its share of the bonds, so a formally empty shell has one too.", "Energies are from the Fermi level, and states are counted down to −12 eV, or −17 for Sb 5s, Sb 5p and Se 4p. A shell may have gaps between its marks, so its centre is a mean and needn't be a level. Weight in a distant band can pull a mark far out, and the centre too.", "Densities of states are of both spins, and are converged to about 5%, except beside narrow peaks and in dips. Those at the Fermi level are averaged over about 0.1 eV, so beside a steep edge they take in its tail.", "The rest of the states lies in shells that aren't named, such as most elements' outer s, or in no orbital, as between the atoms. Most metals' empty p shells aren't projected on, so their neighbours' counts and shares take in part of that weight.", "These states are calculated without spin–orbit coupling, which would split Sb 5p and Se 4p."], "structure": {"cell": {"a": 11.895, "b": 3.764, "c": 6.441, "beta": 100.46}, "sites": [["Pd", "2a", 0, 0, 0], ["Sb", "2d", 0, 0.5, 0.5], ["Se", "4i", 0.1333, 0, 0.3523], ["Se", "4i", 0.3761, 0, 0.1004]], "relaxed_in": "r²SCAN+rVV10", "starting_structure": "a calculated one from the Alexandria database"}, "values": {"filled_shells": {"Pd 4d": {"electrons_per_atom": 8.7, "centre_eV": -4.3, "lower_mark_eV": -5.7, "upper_mark_eV": -2.5}, "Sb 5s": {"electrons_per_atom": 1.7, "centre_eV": -9.77, "lower_mark_eV": -14.8, "upper_mark_eV": -3.1}, "Sb 5p": {"electrons_per_atom": 2.6, "centre_eV": null, "lower_mark_eV": null, "upper_mark_eV": -2.5}, "Se 4p": {"electrons_per_atom": 4.3, "centre_eV": -3.4, "lower_mark_eV": -6.2, "upper_mark_eV": -1.2}}, "states_at_the_fermi_level_per_eV_per_atom": 0.64, "mean_states_per_eV_per_atom_in_ranges_from_the_fermi_level": {"−1.5 to 0 eV": 0.33, "−0.3 to 0 eV": 0.4, "0 to 0.3 eV": 0.68, "0 to 1.5 eV": 0.56}, "shares_at_the_fermi_level_percent": {"Se 4p": 68, "Pd 4d": 15, "Sb 5s": 10, "Sb 5p": 2, "the rest": 5}, "states_at_the_fermi_level_per_eV_per_atom_of_its_element": {"Pd 4d": 0.58, "Sb 5s": 0.39, "Sb 5p": 0.088, "Se 4p": 0.65}}, "ground_state": {"method": "r²SCAN+rVV10", "program": "our DFT code", "energy_above_hull_meV_per_atom": 48, "magnetic_order": "none"}, "notes_on_the_results": {"notes": ["Part of Sb 5p lies far down, among the s bands, which pull its lower mark down to −13.9 eV, and can pull its centre too, which comes out at −5.63 eV, so neither is given as a value.", "Within 1.5 eV of the Fermi level the density of states, per eV and atom and averaged over about 0.1 eV, is highest (0.92) at +0.70 eV. It stays above half of that from −0.13 to +1.08 eV. Within 1.5 eV of the Fermi level it is lowest (0.000) at the upper end of that range."]}, "run_times": {"this_property": ["Our DFT code, r²SCAN+rVV10 single point with density of states (6 atoms, 600 k-points, 3,564-point k-mesh for the density of states): 40 s on 16 vCPUs (AMD EPYC)."]}}